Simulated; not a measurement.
{"series": "The ions of CuCpL (L neutral), in the gas", "what_changes": "the ligand L", "about": "These values are gathered from the members' own records, and the series may have further members that aren't given here. A pair of members is compared in the methods that have both. The methods disagree on it if two put it in opposite orders, each by more than any stated margin, and it's otherwise too close to tell if one is within that margin. Signs are counted likewise. A percentage is null where the mean size is within the margin. Agreement between methods doesn't show that they're right.", "quantities": [{"quantity": "the vertical ionisation energy, in eV", "methods_and_checks": ["Single points in PySCF, in a triple-zeta basis with diffuse functions (quadruple zeta for CCSD(T)), on ωB97X-D3(BJ) structures, with a shared spin–orbit shift and, unless the value is vertical, zero-point energy. A member may never have been made. The check that follows covers only the members that are marked as within it. On 24 measured vertical ionisation energies of transition metals' compounds (d⁰ and d¹⁰ halides and oxides, metallocenes and two carbonyls), ωB97M-V is off by a mean of 0.22 eV (2.3%), which passes the limit of 5% that was set beforehand, as do its trends."], "members": [{"member": "CuCp(C2H4) (L = C2H4, ethylene)", "ωB97M-V": 7.5, "PBE0-D3(BJ)": 7.43, "r²SCAN-D4": 7.36, "B2GP-PLYP-D3(BJ)": 7.58, "CCSD(T)": 7.61}, {"member": "CuCp(C2Me2) (L = C2Me2, 2-butyne)", "ωB97M-V": 7.03, "PBE0-D3(BJ)": 6.9, "r²SCAN-D4": 6.77, "B2GP-PLYP-D3(BJ)": 7.04}, {"member": "CuCp(CO) (L = CO, carbonyl)", "ωB97M-V": 8.02, "PBE0-D3(BJ)": 8.02, "r²SCAN-D4": 8.05, "B2GP-PLYP-D3(BJ)": 8.17, "CCSD(T)": 8.12}, {"member": "CuCp(N2) (L = N2, dinitrogen)", "ωB97M-V": 7.73, "PBE0-D3(BJ)": 7.73, "r²SCAN-D4": 7.76, "B2GP-PLYP-D3(BJ)": 7.84, "CCSD(T)": 7.83}, {"member": "CuCp(CNMe) (L = CNMe, methyl isocyanide)", "ωB97M-V": 7.11, "PBE0-D3(BJ)": 7.05, "r²SCAN-D4": 7.04, "B2GP-PLYP-D3(BJ)": 7.19}, {"member": "CuCp(PF3) (L = PF3, trifluorophosphine)", "ωB97M-V": 8.13, "PBE0-D3(BJ)": 8.08, "r²SCAN-D4": 8.05, "B2GP-PLYP-D3(BJ)": 8.26}, {"member": "CuCp(PH3) (L = PH3, phosphine)", "ωB97M-V": 7.4, "PBE0-D3(BJ)": 7.31, "r²SCAN-D4": 7.27, "B2GP-PLYP-D3(BJ)": 7.47, "CCSD(T)": 7.5}, {"member": "CuCp(PMe3) (L = PMe3, trimethylphosphine)", "ωB97M-V": 7.02, "PBE0-D3(BJ)": 6.89, "r²SCAN-D4": 6.84, "B2GP-PLYP-D3(BJ)": 7.06}, {"member": "CuCp(NH3) (L = NH3, ammine)", "ωB97M-V": 6.85, "PBE0-D3(BJ)": 6.72, "r²SCAN-D4": 6.61, "B2GP-PLYP-D3(BJ)": 6.84, "CCSD(T)": 6.96}, {"member": "CuCp(NMe3) (L = NMe3, trimethylamine)", "note": "The double hybrid lies 0.86 eV outside the other functionals' range for this value. Either side may be wrong, as where one determinant describes a species badly.", "ωB97M-V": 6.74, "PBE0-D3(BJ)": 6.59, "r²SCAN-D4": 6.5, "B2GP-PLYP-D3(BJ)": 7.6}, {"member": "CuCp(py) (L = py, pyridine)", "note": "The double hybrid lies 0.89 eV outside the other functionals' range for this value. Either side may be wrong, as where one determinant describes a species badly.", "ωB97M-V": 6.6, "PBE0-D3(BJ)": 6.51, "r²SCAN-D4": 6.49, "B2GP-PLYP-D3(BJ)": 7.49}, {"member": "CuCp(NCMe) (L = NCMe, acetonitrile)", "ωB97M-V": 6.76, "PBE0-D3(BJ)": 6.71, "r²SCAN-D4": 6.68, "B2GP-PLYP-D3(BJ)": 6.82}, {"member": "CuCp(OH2) (L = OH2, aqua)", "ωB97M-V": 6.99, "PBE0-D3(BJ)": 6.87, "r²SCAN-D4": 6.75, "B2GP-PLYP-D3(BJ)": 6.99, "CCSD(T)": 7.11}, {"member": "CuCp(thf) (L = thf, tetrahydrofuran)", "ωB97M-V": 6.93, "PBE0-D3(BJ)": 6.8, "r²SCAN-D4": 6.69, "B2GP-PLYP-D3(BJ)": 6.95}, {"member": "CuCp(SMe2) (L = SMe2, dimethyl sulfide)", "note": "The double hybrid lies 0.79 eV outside the other functionals' range for this value. Either side may be wrong, as where one determinant describes a species badly.", "ωB97M-V": 6.99, "PBE0-D3(BJ)": 6.86, "r²SCAN-D4": 6.78, "B2GP-PLYP-D3(BJ)": 7.78}], "agreement": {"all methods": {"on_each_member's_sign": {"agree": 15, "disagree": 0}, "on_each_pair's_order": {"agree": 74, "disagree": 20, "too_close_to_tell": 11}}, "PBE0-D3(BJ) against ωB97M-V": {"on_each_member's_sign": {"agree": 15, "disagree": 0}, "on_each_pair's_order": {"agree": 97, "disagree": 0, "too_close_to_tell": 8}, "mean_difference": -0.0887, "mean_absolute_difference_as_percent_of_the_mean_size": 1.2, "mean_absolute_difference_in_changes_between_members_as_percent_of_their_mean_size": 10.6}, "r²SCAN-D4 against ωB97M-V": {"on_each_member's_sign": {"agree": 15, "disagree": 0}, "on_each_pair's_order": {"agree": 94, "disagree": 1, "too_close_to_tell": 10}, "mean_difference": -0.144, "mean_absolute_difference_as_percent_of_the_mean_size": 2.1, "mean_absolute_difference_in_changes_between_members_as_percent_of_their_mean_size": 21.3}, "B2GP-PLYP-D3(BJ) against ωB97M-V": {"on_each_member's_sign": {"agree": 15, "disagree": 0}, "on_each_pair's_order": {"agree": 77, "disagree": 17, "too_close_to_tell": 11}, "mean_difference": 0.219, "mean_absolute_difference_as_percent_of_the_mean_size": 3.1, "mean_absolute_difference_in_changes_between_members_as_percent_of_their_mean_size": 59.1}, "CCSD(T) against ωB97M-V": {"on_each_member's_sign": {"agree": 6, "disagree": 0}, "on_each_pair's_order": {"agree": 15, "disagree": 0}, "mean_difference": 0.107, "mean_absolute_difference_as_percent_of_the_mean_size": 1.4, "mean_absolute_difference_in_changes_between_members_as_percent_of_their_mean_size": 1.7}}}, {"quantity": "the adiabatic ionisation energy, in eV", "methods_and_checks": ["Single points in PySCF, in a triple-zeta basis with diffuse functions (quadruple zeta for CCSD(T)), on ωB97X-D3(BJ) structures, with a shared spin–orbit shift and, unless the value is vertical, zero-point energy. A member may never have been made. Each ion has the lowest form that any start reached. Other isomers weren't searched for, and may lie lower. The check that follows covers only the members that are marked as within it. On 23 measured adiabatic ionisation energies of transition metals' compounds (small oxides, carbonyls, Cp compounds and three monofluorides), ωB97M-V is off by a mean of 0.22 eV (2.9%), which passes the limit of 5% that was set beforehand, as do its trends."], "members": [{"member": "CuCp(C2H4) (L = C2H4, ethylene)", "ωB97M-V": 7.31, "PBE0-D3(BJ)": 7.3, "r²SCAN-D4": 7.28, "B2GP-PLYP-D3(BJ)": 7.48, "CCSD(T)": 7.47}, {"member": "CuCp(C2Me2) (L = C2Me2, 2-butyne)", "ωB97M-V": 6.9, "PBE0-D3(BJ)": 6.82, "r²SCAN-D4": 6.73, "B2GP-PLYP-D3(BJ)": 6.99}, {"member": "CuCp(CO) (L = CO, carbonyl)", "ωB97M-V": 7.78, "PBE0-D3(BJ)": 7.85, "r²SCAN-D4": 7.96, "B2GP-PLYP-D3(BJ)": 8.04, "CCSD(T)": 7.96}, {"member": "CuCp(N2) (L = N2, dinitrogen)", "note": "CuCp(N2)⁺ keeps 1 imaginary mode, of up to 80i cm⁻¹, which pushing the atoms that way didn't remove.", "ωB97M-V": 7.52, "PBE0-D3(BJ)": 7.58, "r²SCAN-D4": 7.68, "B2GP-PLYP-D3(BJ)": 7.72, "CCSD(T)": 7.68}, {"member": "CuCp(CNMe) (L = CNMe, methyl isocyanide)", "ωB97M-V": 6.92, "PBE0-D3(BJ)": 6.93, "r²SCAN-D4": 6.97, "B2GP-PLYP-D3(BJ)": 7.1}, {"member": "CuCp(PF3) (L = PF3, trifluorophosphine)", "ωB97M-V": 7.81, "PBE0-D3(BJ)": 7.79, "r²SCAN-D4": 7.84, "B2GP-PLYP-D3(BJ)": 8.02}, {"member": "CuCp(PH3) (L = PH3, phosphine)", "ωB97M-V": 7.18, "PBE0-D3(BJ)": 7.13, "r²SCAN-D4": 7.14, "B2GP-PLYP-D3(BJ)": 7.31, "CCSD(T)": 7.31}, {"member": "CuCp(PMe3) (L = PMe3, trimethylphosphine)", "ωB97M-V": 6.82, "PBE0-D3(BJ)": 6.68, "r²SCAN-D4": 6.67, "B2GP-PLYP-D3(BJ)": 6.89}, {"member": "CuCp(NH3) (L = NH3, ammine)", "ωB97M-V": 6.73, "PBE0-D3(BJ)": 6.62, "r²SCAN-D4": 6.51, "B2GP-PLYP-D3(BJ)": 6.76, "CCSD(T)": 6.84}, {"member": "CuCp(NMe3) (L = NMe3, trimethylamine)", "note": "The methods disagree on the form of CuCp(NMe3)⁺: another is lower in B2GP-PLYP-D3(BJ), by up to 0.74 eV. The double hybrid lies 0.75 eV outside the other functionals' range for this value. Either side may be wrong, as where one determinant describes a species badly.", "ωB97M-V": 6.62, "PBE0-D3(BJ)": 6.47, "r²SCAN-D4": 6.38, "B2GP-PLYP-D3(BJ)": 7.37}, {"member": "CuCp(py) (L = py, pyridine)", "note": "The double hybrid lies 0.80 eV outside the other functionals' range for this value. Either side may be wrong, as where one determinant describes a species badly.", "ωB97M-V": 6.51, "PBE0-D3(BJ)": 6.42, "r²SCAN-D4": 6.4, "B2GP-PLYP-D3(BJ)": 7.31}, {"member": "CuCp(NCMe) (L = NCMe, acetonitrile)", "ωB97M-V": 6.62, "PBE0-D3(BJ)": 6.59, "r²SCAN-D4": 6.59, "B2GP-PLYP-D3(BJ)": 6.73}, {"member": "CuCp(OH2) (L = OH2, aqua)", "note": "CuCp(OH2)⁺ has 1 stretched or broken Cu–C bond (2.97 Å). So this value isn't comparable with an intact ion's.", "ωB97M-V": 6.83, "PBE0-D3(BJ)": 6.68, "r²SCAN-D4": 6.57, "B2GP-PLYP-D3(BJ)": 6.79, "CCSD(T)": 6.96}, {"member": "CuCp(thf) (L = thf, tetrahydrofuran)", "note": "The double hybrid lies 0.66 eV outside the other functionals' range for this value. Either side may be wrong, as where one determinant describes a species badly. In B2GP-PLYP-D3(BJ) the adiabatic ionisation energy is above the vertical one, by up to 0.19 eV in electronic energy, which a method's own lowest structures and states couldn't give. These are single points on ωB97X-D3(BJ)'s, so at least one of the two values is poor there.", "ωB97M-V": 6.48, "PBE0-D3(BJ)": 6.37, "r²SCAN-D4": 6.25, "B2GP-PLYP-D3(BJ)": 7.13}, {"member": "CuCp(SMe2) (L = SMe2, dimethyl sulfide)", "ωB97M-V": 6.85, "PBE0-D3(BJ)": 6.73, "r²SCAN-D4": 6.67, "B2GP-PLYP-D3(BJ)": 6.89}], "agreement": {"all methods": {"on_each_member's_sign": {"agree": 15, "disagree": 0}, "on_each_pair's_order": {"agree": 71, "disagree": 22, "too_close_to_tell": 12}}, "PBE0-D3(BJ) against ωB97M-V": {"on_each_member's_sign": {"agree": 15, "disagree": 0}, "on_each_pair's_order": {"agree": 95, "disagree": 0, "too_close_to_tell": 10}, "mean_difference": -0.0613, "mean_absolute_difference_as_percent_of_the_mean_size": 1.1, "mean_absolute_difference_in_changes_between_members_as_percent_of_their_mean_size": 17.3}, "r²SCAN-D4 against ωB97M-V": {"on_each_member's_sign": {"agree": 15, "disagree": 0}, "on_each_pair's_order": {"agree": 94, "disagree": 1, "too_close_to_tell": 10}, "mean_difference": -0.0827, "mean_absolute_difference_as_percent_of_the_mean_size": 2.0, "mean_absolute_difference_in_changes_between_members_as_percent_of_their_mean_size": 33.8}, "B2GP-PLYP-D3(BJ) against ωB97M-V": {"on_each_member's_sign": {"agree": 15, "disagree": 0}, "on_each_pair's_order": {"agree": 73, "disagree": 20, "too_close_to_tell": 12}, "mean_difference": 0.243, "mean_absolute_difference_as_percent_of_the_mean_size": 3.6, "mean_absolute_difference_in_changes_between_members_as_percent_of_their_mean_size": 56.6}, "CCSD(T) against ωB97M-V": {"on_each_member's_sign": {"agree": 6, "disagree": 0}, "on_each_pair's_order": {"agree": 15, "disagree": 0}, "mean_difference": 0.145, "mean_absolute_difference_as_percent_of_the_mean_size": 2.0, "mean_absolute_difference_in_changes_between_members_as_percent_of_their_mean_size": 6.3}}}, {"quantity": "the adiabatic electron affinity, in eV", "methods_and_checks": ["Single points in PySCF, in a triple-zeta basis with diffuse functions (quadruple zeta for CCSD(T)), on ωB97X-D3(BJ) structures, with a shared spin–orbit shift and, unless the value is vertical, zero-point energy. A member may never have been made. Each ion has the lowest form that any start reached. Other isomers weren't searched for, and may lie lower. The check that follows covers only the members that are marked as within it. On 36 measured adiabatic electron affinities of transition metals' compounds (mostly oxides and carbonyls, with only two halides), ωB97M-V is off by a mean of 0.20 eV (9.8%), which passes the limit of 12% that was set beforehand, as do its trends."], "members": [{"member": "CuCp(C2H4) (L = C2H4, ethylene)", "note": "CuCp(C2H4)⁻ has 2 stretched or broken Cu–C bonds (3.04, 3.05 Å). So this value isn't comparable with an intact ion's. In ωB97M-V the anion lies above the neutral and a free electron, so it's at best metastable.", "ωB97M-V": -0.2, "PBE0-D3(BJ)": -0.14, "r²SCAN-D4": -0.2, "B2GP-PLYP-D3(BJ)": -0.32, "CCSD(T)": -0.38}, {"member": "CuCp(C2Me2) (L = C2Me2, 2-butyne)", "note": "In ωB97M-V the anion lies above the neutral and a free electron, so it's at best metastable.", "ωB97M-V": -0.06, "PBE0-D3(BJ)": 0.06, "r²SCAN-D4": 0.07, "B2GP-PLYP-D3(BJ)": -0.12}, {"member": "CuCp(CO) (L = CO, carbonyl)", "note": "In ωB97M-V the anion lies above the neutral and a free electron, so it's at best metastable.", "ωB97M-V": -0.15, "r²SCAN-D4": -0.13, "B2GP-PLYP-D3(BJ)": -0.35, "CCSD(T)": -0.36}, {"member": "CuCp(N2) (L = N2, dinitrogen)", "note": "In ωB97M-V the anion lies above the neutral and a free electron, so it's at best metastable.", "ωB97M-V": -0.12, "PBE0-D3(BJ)": -0.01, "B2GP-PLYP-D3(BJ)": -0.26, "CCSD(T)": -0.39}, {"member": "CuCp(CNMe) (L = CNMe, methyl isocyanide)", "note": "In ωB97M-V the anion lies above the neutral and a free electron, so it's at best metastable.", "ωB97M-V": -0.06, "PBE0-D3(BJ)": 0.06, "B2GP-PLYP-D3(BJ)": -0.18}, {"member": "CuCp(PF3) (L = PF3, trifluorophosphine)", "ωB97M-V": 0.24, "PBE0-D3(BJ)": 0.33, "r²SCAN-D4": 0.29, "B2GP-PLYP-D3(BJ)": 0.08}, {"member": "CuCp(PH3) (L = PH3, phosphine)", "note": "No form of CuCp(PH3)⁻ was found that holds its electron and lies less than 1 eV above CuCp(PH3), in ωB97X-D3(BJ) and without zero-point energy."}, {"member": "CuCp(PMe3) (L = PMe3, trimethylphosphine)", "note": "No form of CuCp(PMe3)⁻ was found that holds its electron and lies less than 1 eV above CuCp(PMe3), in ωB97X-D3(BJ) and without zero-point energy."}, {"member": "CuCp(NH3) (L = NH3, ammine)", "note": "CuCp(NH3)⁻ holds its electron so weakly that more diffuse functions might bind it markedly more.", "ωB97M-V": 0.02, "PBE0-D3(BJ)": 0.25, "r²SCAN-D4": 0.25, "B2GP-PLYP-D3(BJ)": 0.15, "CCSD(T)": 0.19}, {"member": "CuCp(NMe3) (L = NMe3, trimethylamine)", "note": "CuCp(NMe3)⁻ has 1 stretched or broken Cu–N bond (6.48 Å). Without the long bond, its pieces are C5H5Cu (Hirshfeld charge -0.95) and C3H9N (Hirshfeld charge -0.05). So this value isn't comparable with an intact ion's. In ωB97M-V the anion lies above the neutral and a free electron, so it's at best metastable.", "ωB97M-V": -0.6, "PBE0-D3(BJ)": -0.5, "r²SCAN-D4": -0.56, "B2GP-PLYP-D3(BJ)": -0.7}, {"member": "CuCp(py) (L = py, pyridine)", "ωB97M-V": 0.51, "PBE0-D3(BJ)": 0.6, "r²SCAN-D4": 0.58, "B2GP-PLYP-D3(BJ)": 0.46}, {"member": "CuCp(NCMe) (L = NCMe, acetonitrile)", "note": "CuCp(NCMe)⁻ has 1 stretched or broken Cu–N bond (3.13 Å), 1 stretched or broken C–C bond (3.13 Å) and 2 new Cu–C contacts at a bonding distance (1.97, 2.01 Å). So this value isn't comparable with an intact ion's. That form came from a start with a ligand already split, which anions with most other ligands didn't have. The double hybrid lies 0.69 eV outside the other functionals' range for this value. Either side may be wrong, as where one determinant describes a species badly.", "ωB97M-V": 0.84, "PBE0-D3(BJ)": 0.75, "r²SCAN-D4": 0.94}, {"member": "CuCp(OH2) (L = OH2, aqua)", "note": "CuCp(OH2)⁻ has 1 stretched or broken Cu–O bond (5.32 Å). Without the long bond, its pieces are C5H5Cu (Hirshfeld charge -0.94) and OH2 (Hirshfeld charge -0.06). So this value isn't comparable with an intact ion's. In CCSD(T) the vertical affinity is above the adiabatic one, by up to 0.16 eV in electronic energy, which a method's own lowest structures and states couldn't give. These are single points on ωB97X-D3(BJ)'s, so at least one of the two values is poor there.", "ωB97M-V": 0.26, "PBE0-D3(BJ)": 0.39, "r²SCAN-D4": 0.4, "B2GP-PLYP-D3(BJ)": 0.27, "CCSD(T)": 0.2}, {"member": "CuCp(thf) (L = thf, tetrahydrofuran)", "note": "CuCp(thf)⁻ has 1 stretched or broken Cu–O bond (5.81 Å). Without the long bond, its pieces are C5H5Cu (Hirshfeld charge -0.90) and C4H8O (Hirshfeld charge -0.10). So this value isn't comparable with an intact ion's. In ωB97M-V the anion lies above the neutral and a free electron, so it's at best metastable.", "ωB97M-V": -0.07, "PBE0-D3(BJ)": 0.08, "r²SCAN-D4": 0.06, "B2GP-PLYP-D3(BJ)": -0.12}, {"member": "CuCp(SMe2) (L = SMe2, dimethyl sulfide)", "note": "CuCp(SMe2)⁻ has 1 stretched or broken C–S bond (3.39 Å) and 1 new Cu–C contact at a bonding distance (1.98 Å). So this value isn't comparable with an intact ion's. That form came from a start with a ligand already split, which anions with most other ligands didn't have. The double hybrid lies 0.73 eV outside the other functionals' range for this value. Either side may be wrong, as where one determinant describes a species badly.", "ωB97M-V": 0.78, "PBE0-D3(BJ)": 0.82, "r²SCAN-D4": 1.04}]}, {"quantity": "the peak of the total cross section for ionisation by electrons, in Å²", "methods_and_checks": ["The binary-encounter-Bethe (BEB) model, on PySCF's Hartree–Fock orbitals with its threshold moved to DFT's ionisation energy, or on G₀W₀'s levels from ωB97X-D3(BJ). Both have core potentials beyond Ne. On 1 measured peak cross section of a transition metal's compound, BEB on Hartree–Fock's levels is off by 0.30 Å² (2.0%), but that is too few to judge."], "members": [{"member": "CuCp(C2H4) (L = C2H4, ethylene)", "BEB on Hartree–Fock's levels": 17.7, "BEB on G₀W₀'s levels": 21.3}, {"member": "CuCp(C2Me2) (L = C2Me2, 2-butyne)", "BEB on Hartree–Fock's levels": 22.1, "BEB on G₀W₀'s levels": 26.1}, {"member": "CuCp(CO) (L = CO, carbonyl)", "BEB on Hartree–Fock's levels": 15.4, "BEB on G₀W₀'s levels": 18.2}, {"member": "CuCp(N2) (L = N2, dinitrogen)", "BEB on Hartree–Fock's levels": 15.6, "BEB on G₀W₀'s levels": 18.7}, {"member": "CuCp(CNMe) (L = CNMe, methyl isocyanide)", "BEB on Hartree–Fock's levels": 19.5, "BEB on G₀W₀'s levels": 23.2}, {"member": "CuCp(PF3) (L = PF3, trifluorophosphine)", "BEB on Hartree–Fock's levels": 17.3, "BEB on G₀W₀'s levels": 20.9}, {"member": "CuCp(PH3) (L = PH3, phosphine)", "BEB on Hartree–Fock's levels": 17.2, "BEB on G₀W₀'s levels": 20.8}, {"member": "CuCp(PMe3) (L = PMe3, trimethylphosphine)", "BEB on Hartree–Fock's levels": 24.9, "BEB on G₀W₀'s levels": 29.5}, {"member": "CuCp(NH3) (L = NH3, ammine)", "BEB on Hartree–Fock's levels": 17.7, "BEB on G₀W₀'s levels": 20.5}, {"member": "CuCp(NMe3) (L = NMe3, trimethylamine)", "BEB on Hartree–Fock's levels": 24.3, "BEB on G₀W₀'s levels": 28.2}, {"member": "CuCp(py) (L = py, pyridine)", "BEB on Hartree–Fock's levels": 25.9, "BEB on G₀W₀'s levels": 30.1}, {"member": "CuCp(NCMe) (L = NCMe, acetonitrile)", "BEB on Hartree–Fock's levels": 20.4, "BEB on G₀W₀'s levels": 23.7}, {"member": "CuCp(OH2) (L = OH2, aqua)", "BEB on Hartree–Fock's levels": 16.9, "BEB on G₀W₀'s levels": 19.5}, {"member": "CuCp(thf) (L = thf, tetrahydrofuran)", "BEB on Hartree–Fock's levels": 24.9, "BEB on G₀W₀'s levels": 29.2}, {"member": "CuCp(SMe2) (L = SMe2, dimethyl sulfide)", "BEB on Hartree–Fock's levels": 22.4, "BEB on G₀W₀'s levels": 26.1}], "agreement": {"BEB on G₀W₀'s levels against BEB on Hartree–Fock's levels": {"on_each_member's_sign": {"agree": 15, "disagree": 0}, "on_each_pair's_order": {"agree": 100, "disagree": 2, "too_close_to_tell": 3}, "mean_difference": 3.59, "mean_absolute_difference_as_percent_of_the_mean_size": 17.8, "mean_absolute_difference_in_changes_between_members_as_percent_of_their_mean_size": 15.9}}}, {"quantity": "the mean static electronic polarisability, in Å³", "methods_and_checks": ["ωB97M-V without its VV10 term, in PySCF, with all electrons in x2c-TZVPPall and diffuse functions. The polarisability is the electronic part alone, from the dipole in small static fields. The check that follows covers only the members that are marked as within it. On 16 measured polarisabilities (of hydrides, halides, three metallocenes and OsO4), ωB97M-V is off by a mean of 0.31 Å³ (3.6%), which passes the limit of 6% that was set beforehand, as do its trends."], "members": [{"member": "CuCp(C2H4) (L = C2H4, ethylene)", "ωB97M-V": 15.6}, {"member": "CuCp(C2Me2) (L = C2Me2, 2-butyne)", "ωB97M-V": 18.9}, {"member": "CuCp(CO) (L = CO, carbonyl)", "ωB97M-V": 14.1}, {"member": "CuCp(N2) (L = N2, dinitrogen)", "ωB97M-V": 14.1}, {"member": "CuCp(CNMe) (L = CNMe, methyl isocyanide)", "ωB97M-V": 17.4}, {"member": "CuCp(PF3) (L = PF3, trifluorophosphine)", "ωB97M-V": 15.4}, {"member": "CuCp(PH3) (L = PH3, phosphine)", "ωB97M-V": 16.0}, {"member": "CuCp(PMe3) (L = PMe3, trimethylphosphine)", "ωB97M-V": 21.5}, {"member": "CuCp(NH3) (L = NH3, ammine)", "ωB97M-V": 13.4}, {"member": "CuCp(NMe3) (L = NMe3, trimethylamine)", "ωB97M-V": 18.6}, {"member": "CuCp(py) (L = py, pyridine)", "ωB97M-V": 21.8}, {"member": "CuCp(NCMe) (L = NCMe, acetonitrile)", "ωB97M-V": 17.2}, {"member": "CuCp(OH2) (L = OH2, aqua)", "ωB97M-V": 12.7}, {"member": "CuCp(thf) (L = thf, tetrahydrofuran)", "ωB97M-V": 18.9}, {"member": "CuCp(SMe2) (L = SMe2, dimethyl sulfide)", "ωB97M-V": 18.7}]}]}